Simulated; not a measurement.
{"formula": "MgIrF6", "space_group": "R-3", "property": "electric field gradients and quadrupole couplings", "method": {"name": "r²SCAN", "program": "dft", "known_error": "These runs use the DFT code's usual PAW data, as the ground state did."}, "notes": ["The gradients are for atoms at rest. Vzz is the tensor's principal value of largest size. A coupling is the size of eQVzz/h, for the isotope's tabulated quadrupole moment Q (Stone, IAEA, INDC(NDS)-0833, 2021).", "Spin–orbit coupling is left out, which can move the gradients at and beside Ir. In our tests it moved some heavy elements' by next to nothing, and Bi's in Bi₂Se₃ by over half.", "The gradients are those of the magnetic state, whose order, uneven filling of the orbitals or slight distortion can give a site a gradient or an asymmetry that the structure's symmetry forbids. Where it makes a site's atoms differ, the largest is given. An NQR line leaves out the hyperfine field of that order, which would split it.", "The gradient at Ir depends on how its open d shell is filled, which spin–orbit coupling, left out here, can change. In our tests on four salts of Fe with nearly degenerate d orbitals, the splittings were mostly 1.6 to 3 times too large.", "The remaining notes are on the crystal's structure and ground state.", "The magnetic orders were compared without spin–orbit coupling, which is strong on Ir, and can change which is lowest.", "r²SCAN can choose the wrong magnetic order, or give one to a crystal that really has none."], "caution": "The crystal's structure or ground state is in some doubt; see the notes after the results.", "values": {"sites": {"Mg": {"Vzz_1e21_V_per_m2": -0.22, "asymmetry": 0.0, "isotope": "25Mg", "quadrupole_coupling_size_MHz": 1.06, "highest_NQR_line_MHz": 0.318}, "Ir": {"Vzz_1e21_V_per_m2": 45.4, "asymmetry": 0.0, "Vzz_axis": "along c", "isotope": "191Ir", "quadrupole_coupling_size_MHz": 896, "highest_NQR_line_MHz": 448}, "F": {"Vzz_1e21_V_per_m2": 17.6, "asymmetry": 0.14}}}, "structure": {"cell": {"a": 5.025, "c": 13.673}, "sites": [["Mg", "3a", 0, 0, 0], ["Ir", "3b", 0, 0, 0.5], ["F", "18f", 0.0059, 0.3696, 0.2498]], "relaxed_in": "r²SCAN", "starting_structure": "a calculated one, made by putting other elements into a structure from the Materials Project or the Crystallography Open Database and relaxing it with the learned potential PET-OMat"}, "ground_state": {"method": "r²SCAN", "program": "dft", "energy_above_hull_meV_per_atom": 0, "magnetic_order": "ferromagnetic", "kind_of_order_is_decided_in_this_method": false}, "notes_on_the_results": {"notes": ["By Löwdin's projections in the DFT code, Ir's d orbitals hold 6.67 electrons, and dxy + dx²−y² − (dxz + dyz)/2 − dz² is +0.59, with z along the axis of Vzz. These counts move charge from anions to cations, so they compare only between sites with like neighbours, and to about 0.03 electron. A positive imbalance makes Vzz more positive, but uneven p orbitals, which aren't counted, often outweigh it.", "The gradient at Ir is less sure than the known error says.", "The remaining notes are on the crystal's structure and ground state.", "The magnetic order is undecided, since the lowest states are too close to rank with confidence.", "The gap depends on the order: in r²SCAN and on the same k-points, another state, with opposed spins and no net moment, has a gap that is 0.06 eV wider.", "Without a U, the gap in r²SCAN of a compound with moments on an open d shell can be several times too narrow.", "We don't give the band gap with spin–orbit coupling, which is in doubt."]}, "run_times": {"this_property": ["r²SCAN single point with electric field gradients (8 atoms, 8×8×8 k-mesh, spin-polarised): 48 s on 4 vCPUs (Intel Xeon).", "r²SCAN single point (8 atoms, 8×8×8 k-mesh, spin-polarised): 43 s on 4 vCPUs (AMD EPYC).", "Together these used 6.1 vCPU-minutes."]}}